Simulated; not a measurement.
{"formula": "Cu2AgZn2Ga2", "space_group": "C2/m", "property": "optical response and colour of a metal", "method": {"name": "r²SCAN", "program": "dft", "known_error": "In our tests on 21 metals, its reflectance near 633 nm missed the measured one by 4 percentage points in the median, but by 19 to 28 in copper, TiN and AuAl₂, and in an earlier test by 38 in VN."}, "notes": ["The spectrum is that of independent particles, without local fields or spin–orbit coupling. The free electrons' damping isn't calculated, but taken as 0.1 eV. The transitions between bands are smeared by 0.1 eV, and their lifetimes, which would smooth peaks and dips, are left out.", "A reflectance is a flat surface's at normal incidence, and the colour is that of its mirror reflection in daylight. They and ε are means over polarisations. The film is free-standing and has that mean ε, and the sunlight is AM1.5G. The sphere is far smaller than the wavelength, and a value for a range is a mean over photon energy.", "r²SCAN puts the filled d bands of Cu too high, so any transitions from them begin too low, in a true metal by some tenths of an eV.", "The lowest plasmon is taken as the first energy at which ε₁ rises through zero with an ε₂ under 2, or under 5 if that zero is sharp. The strongest peak of energy loss can lie far higher. Over 8 eV ε₁ often grazes zero, so the plasmon can be many eV wide, and another zero could have counted. Its energy hasn't been tested against measurement."], "caution": "The crystal's structure or ground state is in some doubt; see the notes after the results.", "structure": {"cell": {"a": 8.804, "b": 3.284, "c": 6.967, "beta": 91.05}, "sites": [["Cu", "4i", 0.1514, 0, 0.4318], ["Ag", "2a", 0, 0, 0], ["Zn", "4i", 0.4427, 0, 0.3201], ["Ga", "4i", 0.2751, 0, 0.8319]], "relaxed_in": "r²SCAN", "starting_structure": "a calculated one from the Alexandria database"}, "values": {"unscreened_plasma_energy_of_free_electrons_eV": 7.85, "least_unscreened_plasma_energy_over_polarisations_eV": 5.88, "polarisation_of_plasmon_and_onset": "in the direction in which the crystal conducts best", "lowest_plasmon_eV": 12.18, "interband_onset_eV": null, "reflectance_percent": {"450 nm": 71, "550 nm": 72, "633 nm": 75, "650 nm": 75}, "permittivity_at_633_nm": {"ε1": -18, "ε2": 17}, "interband_ε2": {"0.5 eV": 118, "0.75 eV": 78, "1 eV": 43, "1.25 eV": 31, "1.5 eV": 20, "2 eV": 16, "3 eV": 12, "5 eV": 4.3}, "plasmonic_quality_−ε1/ε2_at_633_nm": 1.1, "colour_CIELAB": {"L*": 88, "a*": 1, "b*": 1, "C*": 2}, "sunlight_absorbed_by_an_opaque_piece_percent": 21, "daylight_through_a_10_nm_film_percent": 21, "width_of_hyperbolic_range_eV": 0.0, "absorption_of_a_small_sphere_in_water_um2_per_um3": {"400 to 700 nm": 10, "700 to 1350 nm": 2.2}, "mean_interband_ε2_from_800_to_2500_nm": 53}, "ground_state": {"method": "r²SCAN", "program": "dft", "energy_above_hull_meV_per_atom": 106, "magnetic_order": "none"}, "notes_on_the_results": {"notes": ["The free electrons' plasma energy is 7.85 eV (8.9 along b, 8.5 nearly perpendicular to the ab plane and 5.9 at 4° from a). The plasmon is given for light polarised in the direction in which the crystal conducts best. With the transitions between bands, the lowest plasmon lies at 12.18 eV, where that polarisation's ε₁ rises through zero and ε₂, with the free electrons' part, is 1.1.", "For light polarised in the direction in which the crystal conducts best, the ε₂ of the transitions between bands is already over 1 at 0.3 eV, the lowest energy that is looked at, so no onset is given. A clear window, in which it stays under 1 just above the plasmon, is looked for only where the plasmon lies under 5 eV.", "At 633 nm, by axis, ε is −28 + 12i along b, −23 + 17i at 21° from c and −2.8 + 22i at 19° from a. Depending on the polarisation, the reflectance runs from 57 to 87%, a contrast of 30 points.", "The absorption of a small sphere of it in water has no strong, clear peak between 0.5 and 5 eV, but rises to 116 μm² per μm³ by 5 eV. The sphere's plasmon needs ε₁ near −3.5 and a small ε₂.", "The remaining notes are on the crystal's structure and ground state.", "The crystal's relaxation moved far from the starting structure."]}, "run_times": {"this_property": ["r²SCAN single point with independent-particle optics (7 atoms, 600 k-points, 300-point k-mesh for the optics, 88 bands, k·p interpolation between the k-points): 2.3 min on 4 vCPUs (Intel Xeon)."]}}